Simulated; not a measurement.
{"guest": "F", "face": "Cu(110)", "about": "F on the face and between the atoms under it. That bears on whether it gathers at the face of a growing film of Cu, or is buried in it.", "coverage": "1 F atom in the cell, or 1.8 on each nm²", "method": "Plane-wave PAW DFT in VASP 6.6.1, with its usual datasets at 450 eV. rev-vdW-DF2 made the structures, from the proposals of the learned potential PET-MAD. RPBE, BEEF-vdW and r²SCAN+rVV10 are single points on those, with all lengths scaled to each one's own lattice. The face is an ideal one, in a small cell with no other defect, and energies are electronic unless they say otherwise. The slab is Cu54, 10.1 Å thick with its lowest 18 atoms held, in a cell of 0.55 nm² by 23.7 Å. Its k-mesh is 3×3 for structures and 7×7 for energies, which are extrapolated from a Gaussian smearing of 0.2 eV, and have a dipole correction. The slab's runs have no spin, and each state was tested for a magnet from one start in rev-vdW-DF2. Against rev-vdW-DF2's, lengths are +2.0% in RPBE, +1.6% in BEEF-vdW, -1.0% in r²SCAN+rVV10. A depth is measured from the surface that a ball of radius 4 Å traces as it rolls over the film's nuclei. An atom is on the face where that is negative, shallow down to 2.15 Å, and deep from there to 4.3 Å.", "search": "PET-MAD relaxed 129 starts of the atom, on the face and under it, and found 8 minima that leave the other atoms on their sites. DFT relaxed the lowest few of each zone, and also started in up to three shallow holes where PET-MAD has no minimum. A zone's state is the lowest that ended there. Any structure in which whole planes of the film had slid was set aside, even if lower, since these values are for the unfaulted film. PET-MAD then tried 37 bands between near minima, and 48 pushes of the atom. A top is the highest saddle that DFT converged on the lowest route that was found between two states, and was followed down on both sides. A route may begin at any site on the face whose depth is less than −0.8 Å, since moves along the face are taken to be easier. A lower state or route may exist, and a hop this near the face needn't have the bulk's barrier. Last, as a test, each buried state with a film atom over 0.6 Å off its clean site was shaken at random, by about 0.08 Å an atom, and relaxed again. One such shake can miss an unstable state.", "known_errors": ["Our check against measurements, mostly quoted ones, had only lone atoms in pure metals, with no halogen and only two on a lattice site. It added the interstitials' zero-point energies. For the deepest H's energy against the enthalpy of solution in the bulk, in 14 cases (H), rev-vdW-DF2 was off by a mean 0.11 eV (24% of their mean size), and by 21% in the changes between them, which met our mark. The first figure is 42% in RPBE, 52% in BEEF-vdW and 23% in r²SCAN+rVV10. For the face's state against the deepest, beside the enthalpy of segregation, in 15 cases (C, S, Si and H), rev-vdW-DF2 was off by a mean 0.29 eV (23% of their mean size), and by 56% in the changes between them, which missed our mark. The first figure is 25% in RPBE, 25% in BEEF-vdW and 30% in r²SCAN+rVV10. Those on a lattice site were off by 0.70 eV (50%) and 0.75 eV (79%), against measurements that we had marked beforehand as weak.", "For the barriers against measured ones, most of which are of diffusion in the bulk and were set beside the inner hop's, in 15 cases (C, H, N and O), rev-vdW-DF2 was off by a mean 0.24 eV (18% of their mean size), and by 34% in the changes between them, which missed our mark. The first figure is 17% in RPBE, 19% in BEEF-vdW and 19% in r²SCAN+rVV10.", "In random samples, the differences between a case's states and tops moved by a mean 0.01 eV (1% of their mean size) and at most 0.10 eV, in 174 cases, with two more k-points each way in rev-vdW-DF2. Lone atoms' formation energies then moved by a mean 0.01 eV (1% of their mean size) and at most 0.14 eV, in 171 cases. The Bader charges' grid wasn't tested.", "Our DFT code, a second code with its own datasets, differed on the energies between states and tops by a mean 0.02 eV (1% of their mean size) and at most 0.14 eV, in 122 cases, and in r²SCAN+rVV10 by a mean 0.02 eV (1% of their mean size) and at most 0.15 eV, in 122 cases. It didn't repeat the formation energies.", "On lattice sites, a larger slab moved those differences in rev-vdW-DF2 by a mean 0.11 eV (13% of their mean size) and at most 0.53 eV, in 18 cases, and the formation energies by a mean 0.09 eV (5% of their mean size) and at most 0.59 eV, in 20 cases.", "Between the atoms, a larger slab moved those differences in rev-vdW-DF2 by a mean 0.08 eV (4% of their mean size) and at most 0.37 eV, in 9 cases, and the formation energies by a mean 0.05 eV (4% of their mean size) and at most 0.20 eV, in 9 cases.", "With three times the starts, on the same potential, 1 of 119 states and 1 of 15 tops were new or over 0.05 eV lower."], "states": {"on the face": {"formation_energy_eV": {"from": "HF less ½ H2, in the gas", "rev-vdW-DF2": -0.54, "RPBE": -0.34, "BEEF-vdW": -0.55, "r²SCAN+rVV10": -0.73, "range": "0.39 eV, 72% of their mean size", "signs": "agree"}, "in_rev-vdW-DF2": {"depth_Å": -1.67, "height_over_the_clean_face's_outermost_atoms_Å": 1.58, "nearest_neighbours_Å": {"Cu": [1.96, 1.96]}, "bader_charge_e": -0.69, "largest_move_of_a_film_atom_Å": 0.12, "strain_energy_of_the_film_without_its_guests_on_the_structures_mesh_eV": 0.07, "wavenumbers_cm-1": "88i 253 360", "it_and_its_neighbours_Å": "F 0.00 0.00 1.58; Cu -0.44 1.23 0.12; Cu 0.43 -1.24 0.12"}}, "shallow": "No minimum was found that leaves the other atoms on their sites. DFT's starts there ended 1 on the face and 2 with one of the film's atoms moved by over 1.5 Å. The lowest structure at that depth, with one of the film's atoms moved by over 1.5 Å, lies +2.53 eV from the state on the face, in rev-vdW-DF2 on the structures' mesh.", "deep": {"formation_energy_eV": {"from": "HF less ½ H2, in the gas", "rev-vdW-DF2": 2.66, "RPBE": 2.81, "BEEF-vdW": 2.44, "r²SCAN+rVV10": 2.71, "range": "0.37 eV, 14% of their mean size", "signs": "agree"}, "energy_over_that_on_the_face_eV": {"rev-vdW-DF2": 3.19, "RPBE": 3.15, "BEEF-vdW": 2.99, "r²SCAN+rVV10": 3.43, "range": "0.44 eV, 14% of their mean size", "signs": "agree"}, "in_rev-vdW-DF2": {"depth_Å": 2.71, "height_over_the_clean_face's_outermost_atoms_Å": -2.77, "nearest_neighbours_Å": {"Cu": [2.12, 2.15, 2.16, 2.17, 2.28, 2.57, 2.58]}, "bader_charge_e": -0.75, "largest_move_of_a_film_atom_Å": 1.15, "strain_energy_of_the_film_without_its_guests_on_the_structures_mesh_eV": 2.2, "wavenumbers_cm-1": "182 192 243", "it_and_its_neighbours_Å": "F 0.00 0.00 -2.77; Cu -1.77 -0.64 -3.73; Cu -1.38 -0.51 -1.20; Cu 0.41 1.89 -1.82; Cu 1.51 -1.24 -1.83; Cu 1.97 0.68 -3.69; Cu -0.29 1.27 -4.98; Cu 0.58 -1.19 -4.98"}}}, "barriers": {"rates": "By transition-state theory for one atom, at kT/h over the highest in free energy of the top and the two states, with no tunnelling or count of equivalent paths. Only that atom vibrates, harmonically and as in rev-vdW-DF2, with modes under 50 cm⁻¹ raised to that. At a top it has the two modes across its own motion.", "°C": [200, 300, 400], "from the face to the deep state": {"route": "PET-MAD's route has 4 saddles, of which DFT tried the highest 2. DFT tried the tops of 3 routes.", "inward": {"barrier_eV": {"rev-vdW-DF2": 3.22, "RPBE": 3.19, "BEEF-vdW": 3.02, "r²SCAN+rVV10": 3.49, "range": "0.47 eV, 15% of their mean size"}, "rev-vdW-DF2_zero_point_change_to_the_top_eV": -0.02, "rev-vdW-DF2_prefactor_at_300_°C_per_s": "2.6e+12", "log10_rate_constant_per_s": {"rev-vdW-DF2": [-21.8, -15.8, -11.6], "RPBE": [-21.4, -15.5, -11.4], "BEEF-vdW": [-19.6, -14.0, -10.1], "r²SCAN+rVV10": [-24.6, -18.1, -13.5], "range": [5.0, 4.1, 3.4]}}, "outward": {"no_single_barrier_or_rate": "In rev-vdW-DF2 on the structures' mesh, the route passes a minimum 0.54 eV under this state, at a depth of 2.4 Å, from which it has to climb 0.35 eV. That minimum would hold the atom, and the top's height wouldn't give the time that this way takes.", "top_over_this_state_eV": {"rev-vdW-DF2": 0.03, "RPBE": 0.04, "BEEF-vdW": 0.03, "r²SCAN+rVV10": 0.05, "range": "0.02 eV, of values near zero"}}, "top_in_rev-vdW-DF2": {"depth_Å": 2.66, "height_over_the_clean_face's_outermost_atoms_Å": -2.75, "nearest_neighbours_Å": {"Cu": [2.11, 2.14, 2.17, 2.19, 2.35, 2.44]}, "bader_charge_e": -0.75, "largest_move_of_a_film_atom_Å": 1.44, "strain_energy_of_the_film_without_its_guests_on_the_structures_mesh_eV": 2.14, "wavenumbers_cm-1": "162 235", "it_and_its_neighbours_Å": "F 0.00 0.00 -2.75; Cu 1.58 0.98 -3.76; Cu -0.70 -1.73 -1.71; Cu -1.39 1.50 -2.04; Cu 1.22 0.97 -1.22; Cu -2.12 -0.34 -3.71; Cu 0.12 -0.92 -5.01"}, "minima_on_its_two_sides_in_rev-vdW-DF2": {"outer": {"is": "with one of the film's atoms moved by over 1.5 Å", "depth_Å": 2.44, "eV_against_the_top_on_the_structures_mesh": -0.58}, "inner": {"is": "deep", "depth_Å": 2.72, "eV_against_the_top_on_the_structures_mesh": -0.04}}}}, "doubts": ["Some of these results are doubtful; see the notes after them."], "notes_on_the_results": {"doubts": ["The state on the face has an imaginary mode, of 88i cm⁻¹, so a lower structure may lie near.", "The deep state has a whole plane of the film shifted sideways by 0.4 Å, so its energy may depend on the slab's size.", "The deep state isn't the lowest that was found. A structure with one of the film's atoms moved by over 1.5 Å lies 0.54 eV lower, in rev-vdW-DF2 on the structures' mesh, and such structures weren't sought for themselves.", "The top before the deep state has a whole plane of the film shifted sideways by 0.3 Å, so its energy may depend on the slab's size."]}, "run_times": ["rev-vdW-DF2 single points on a crystal at several volumes in VASP (1 atoms): 406 s on 16 vCPUs (AMD EPYC).", "RPBE single points on a crystal at several volumes in VASP (1 atoms): 24 s on 16 vCPUs (AMD EPYC).", "BEEF-vdW single points on a crystal at several volumes in VASP (1 atoms): 333 s on 16 vCPUs (AMD EPYC).", "r²SCAN+rVV10 single points on a crystal at several volumes in VASP (1 atoms): 81 s on 16 vCPUs (AMD EPYC).", "a search with the learned potential PET-MAD, 5 runs (54 to 55 atoms): 29 to 2,951 s each on 16 vCPUs (AMD EPYC).", "rev-vdW-DF2 relaxation of a slab in VASP, with the learned potential PET-MAD choosing the steps, 13 runs (54 to 55 atoms): 456 to 8,260 s each on 16 vCPUs (AMD EPYC, Intel Xeon).", "rev-vdW-DF2 single point on a slab in VASP, with Bader's charges by critic2, 4 runs (54 to 55 atoms): 681 to 1,208 s each on 16 vCPUs (AMD EPYC).", "RPBE, BEEF-vdW and r²SCAN+rVV10 single points on a slab in VASP, 4 runs (54 to 55 atoms): 3,408 to 5,515 s each on 16 vCPUs (AMD EPYC, Intel Xeon).", "rev-vdW-DF2 test for spin in VASP (54 atoms): 1,312 s on 16 vCPUs (AMD EPYC).", "rev-vdW-DF2 test for spin, force constants of a guest, and single point without it in VASP, 3 runs (55 atoms): 2,087 to 2,558 s each on 16 vCPUs (AMD EPYC).", "rev-vdW-DF2 search for a saddle in VASP, with the learned potential PET-MAD choosing the steps, 6 runs (55 atoms): 1,185 to 1,999 s each on 16 vCPUs (AMD EPYC, Intel Xeon).", "rev-vdW-DF2 relaxations from a saddle's two sides in VASP, with the learned potential PET-MAD choosing the steps, 2 runs (55 atoms): 1,878 to 2,781 s each on 16 vCPUs (AMD EPYC, Intel Xeon).", "rev-vdW-DF2 relaxation of a molecule, and its single points in four functionals, in VASP, 2 runs (2 atoms): 132 to 278 s each on 16 vCPUs (AMD EPYC, Intel Xeon)."]}